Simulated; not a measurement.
{"formula": "BaSrPt", "space_group": "C2/m", "property": "optical response and colour of a metal", "method": {"name": "r²SCAN+rVV10", "program": "dft", "known_error": "In our tests on 21 metals, its reflectance near 633 nm missed the measured one by 4 percentage points in the median, but by 19 to 28 in copper, TiN and AuAl₂, and in an earlier test by 38 in VN."}, "notes": ["The spectrum is that of independent particles, without local fields or spin–orbit coupling. The free electrons' damping isn't calculated, but taken as 0.1 eV. The transitions between bands are smeared by 0.1 eV, and their lifetimes, which would smooth peaks and dips, are left out.", "A reflectance is a flat surface's at normal incidence, and the colour is that of its mirror reflection in daylight. They and ε are means over polarisations. The film is free-standing and has that mean ε, and the sunlight is AM1.5G. The sphere is far smaller than the wavelength, and a value for a range is a mean over photon energy. The dip is the lowest clear local minimum from 390 to 750 nm, and its place is only rough.", "Local fields would change ε most for light polarised perpendicular to its layers.", "The lowest plasmon is taken as the first energy at which ε₁ rises through zero with an ε₂ under 2, or under 5 if that zero is sharp. The strongest peak of energy loss can lie far higher."], "caution": "The crystal's structure or ground state is in some doubt; see the notes after the results.", "values": {"unscreened_plasma_energy_of_free_electrons_eV": 2.47, "polarisation_of_plasmon_and_onset": "none, as they are those of the mean ε", "lowest_plasmon_eV": 6.25, "interband_onset_eV": null, "reflectance_percent": {"450 nm": 23, "550 nm": 36, "633 nm": 51, "650 nm": 52}, "permittivity_at_633_nm": {"ε1": -3.4, "ε2": 6.7}, "dip_in_reflectance": {"wavelength_nm": 450, "reflectance_percent": 23}, "interband_ε2": {"0.5 eV": 35, "0.75 eV": 25, "1 eV": 18, "1.25 eV": 15, "1.5 eV": 13, "2 eV": 6.1, "3 eV": 5.2, "5 eV": 4.8}, "plasmonic_quality_−ε1/ε2_at_633_nm": 0.51, "colour_CIELAB": {"L*": 68, "a*": 9, "b*": 20, "C*": 22}, "sunlight_absorbed_by_an_opaque_piece_percent": 54, "daylight_through_a_10_nm_film_percent": 60, "width_of_hyperbolic_range_eV": 0.0, "absorption_of_a_small_sphere_in_water_um2_per_um3": {"400 to 700 nm": 32, "700 to 1350 nm": 10}, "mean_interband_ε2_from_800_to_2500_nm": 20}, "structure": {"cell": {"a": 16.457, "b": 4.435, "c": 7.704, "beta": 118.11}, "sites": [["Ba", "4i", 0.1324, 0, 0.3009], ["Sr", "4i", 0.3596, 0, 0.1946], ["Pt", "4i", 0.2504, 0, 0.7521]], "relaxed_in": "r²SCAN+rVV10", "starting_structure": "a calculated one from the Alexandria database"}, "ground_state": {"method": "r²SCAN+rVV10", "program": "dft", "energy_above_hull_meV_per_atom": 32, "magnetic_order": "none"}, "notes_on_the_results": {"notes": ["The mean ε₁ first rises through zero at 2.41 eV, but with an ε₂ of 4.3 that is too damped to count as a plasmon. With such a loss a zero counts only if its width is under a fifth of its energy, and this one's width is 1.55 eV. The lowest zero that is sharp, or has little loss, is the plasmon at 6.25 eV.", "Up to 8 eV, the mean ε₂ of the transitions between bands has a local peak of 6.8 at 4.2 eV. It is already over 1 at 0.3 eV, the lowest energy that is looked at, so no onset is given. A clear window, in which it stays under 1 just above the plasmon, is looked for only where the plasmon lies under 5 eV.", "At 633 nm, depending on the polarisation, the reflectance runs from 47 to 56%, a contrast of 9 points.", "Between 0.5 and 5 eV, a small sphere of it in water absorbs with its most prominent peak at 2.15 eV, where its cross-section for each volume is 42 μm² per μm³ and ε is −2.3 + 3.6i for the polarisation that absorbs most. By 5 eV that cross-section has risen further, to 100. The sphere's plasmon needs ε₁ near −3.5 and a small ε₂.", "From 4.19 eV to 4.63 eV, ε₁ is negative for one polarisation and positive for another, and that is the widest of several such stretches. But to count as hyperbolic it has to be larger in size than ε₂ in both, and no such range is 0.05 eV wide. Within that stretch it comes nearest at 4.37 eV, where ε is −1.3 + 5.6i along b and 1.7 + 7.0i nearly perpendicular to the bc plane.", "The remaining notes are on the crystal's structure and ground state.", "Learned potentials relaxed some other structures of this formula and put them higher, and DFT didn't calculate them, so one may still be lower."]}, "run_times": {"this_property": ["r²SCAN+rVV10 single point with independent-particle optics (6 atoms, 240 k-points, 60-point k-mesh for the optics, 134 bands, k·p interpolation between the k-points): 1.7 min on 4 vCPUs (Intel Xeon)."]}}